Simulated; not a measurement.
{"title": "On MgF₂(110), one Mg atom takes 1 DME", "sort": "ligand addition", "process": "A model of a step in thermal atomic layer etching. Materials and reagents are varied systematically, so this pair needn't be a known or workable etch.", "surface": "MgF₂(110). The reacting atom is one of the top Mg atoms, chosen for its low coordination. It starts with 5 F as neighbours, of which no F is terminal.", "notation": "Each energy is that of its equation's right side less the left, so it's negative where energy is released. What isn't in square brackets is a gas. DME is 1,2-dimethoxyethane.", "series": [{"series": "On fluorides and fluorinated surfaces, a metal atom takes 1 DME", "what_changes": "the surface", "here": "MgF₂(110)"}, {"series": "On MgF₂(110), one Mg atom takes 1 of a neutral base", "what_changes": "the ligand", "here": "DME"}], "method": {"slab": "The slab was cut from the crystal, at r²SCAN+rVV10's lattice, as a stoichiometric and nonpolar one whose ending the learned potential PET-MAD chose. Both its sides were relaxed in r²SCAN+rVV10 before its lowest atoms were held. For this record DFT relaxed all but the 40 held atoms of the slab's 144 (Mg₄₈F₉₆), in a periodic cell of 13.02 by 13.78 Å at 62° (1.58 nm²) that is 30 Å high.", "dft": "Plane-wave PAW DFT in our DFT code, with a cutoff of 570 eV (around which the plane waves fade out), the Γ point alone, Gaussian smearing of 0.02 eV and a dipole correction. Each gas is one molecule in a box, at the same cutoff. Structures were converged on r²SCAN+rVV10's own forces, to 0.03 eV/Å unless a doubt says otherwise, by our optimiser, in which a learned potential only chooses the next point. Each energy is then a single point with a search for lower electronic states, magnetic ones included. The values in HSE06-D3(BJ), rev-vdW-DF2, RPBE and ωB97M-V are such single points on r²SCAN+rVV10's structures, and not those methods' own minima or saddles. RPBE has no dispersion term, so can put a state that dispersion binds, as it does a large adsorbed molecule, far too high.", "search": "Each changed surface was searched with the potential PET-MAD-S 1.6, learned from r²SCAN without spin, with D3(BJ) added, in 144 to 528 relaxations from random starts, short hot dynamics, ligands placed anew and hops of anions. Only forms in which every ligand is whole and bonded to the reacting atom, and no other metal atom has moved by over 1.6 Å, were counted. Those counts include a deeper search, from new starts and with more moves of anions, for the surface without its Mg atom and 2 F. The vacancy was also searched without the limit on moves. Molecules' shapes and spins were searched with the learned potential OrbMol-v2. DFT relaxed the lowest one or few of each, and its own lowest is given. A lower form may exist.", "crystal": "The bulk crystal is MgF₂ in the space group P4_2/mnm, relaxed in r²SCAN+rVV10, with a 5×5×7 mesh of k-points."}, "known_errors": ["This sort of step hasn't been checked against measurements on surfaces.", "A search with twice the effort and another seed led DFT to a form of one of the changed surfaces over 0.1 eV lower in 11 of 46 repeated cases (by up to 1.33 eV). Those repeats were made without any deeper search. On halides, slabs with 1.5 to 2.1 times the atoms changed 12 cases' energies by 0.076 eV on average (2.1% of their mean size), and by at most 0.22. VASP, on the same structures and where it found the same total moments, changed 26 cases' energies by 0.035 eV on average (1.3% of their mean size), and by at most 0.18. A finer k-mesh changed 24 cases' energies by 0.007 eV on average (0.2% of their mean size), and by at most 0.08.", "With two or more ligands on the atom, one search alone can miss a far lower form. ", "Molecules and crystals passed our check of the changes between like cases, against measured or tabulated enthalpies, which include the vibrations that these energies lack. r²SCAN+rVV10's mean errors, with their shares of the enthalpies' mean size, were 0.17 eV (5%) for 19 sublimations of halides, 0.10 eV (9%) for 13 gaseous dimers and adducts, 0.31 eV (33%) for 9 gas reactions that each exchange two to four F for Cl (half of it from InF₃ alone) and 0.33 eV (35%) for 4 reactions that form gaseous acetylacetonates. In the first two groups its values mostly lie above the enthalpies. On r²SCAN+rVV10's structures the four shares were 4, 8, 50 and 52% in HSE06-D3(BJ); 11, 10, 39 and 46% in rev-vdW-DF2; 43, 42, 41 and 53% in RPBE; 4, 5, 35 and 24% in ωB97M-V.", "Energies are electronic ones, extrapolated to no smearing, with no zero-point, thermal or entropy terms and no spin–orbit coupling. They hold for this slab and coverage, and the slab's size wasn't varied for this case.", "These are differences between minima. No barrier was calculated, nor any decomposition of the ligands, and each gas is the one written molecule, though some would condense or form larger ones."], "values": [{"quantity": "energy to take up the last ligand", "definition": "[the starting surface] + DME → [the surface with 1 DME on its Mg atom]", "eV": {"r²SCAN+rVV10": -2.12, "HSE06-D3(BJ)": -1.98, "rev-vdW-DF2": -1.81, "RPBE": -0.49, "ωB97M-V": -2.14}, "agreement": "The 4 methods with dispersion agree on the sign, and span 0.33 eV, or 16% of r²SCAN+rVV10's value. RPBE, without dispersion, has the same sign as r²SCAN+rVV10."}, {"quantity": "energy for the atom to leave with its ligands", "definition": "[the surface with 1 DME on its Mg atom] → [the surface without its Mg atom and 2 F] + MgF₂(DME)", "eV": {"r²SCAN+rVV10": 6.51, "HSE06-D3(BJ)": 6.24, "rev-vdW-DF2": 5.65, "RPBE": 3.67, "ωB97M-V": 6.34}, "agreement": "The 4 methods with dispersion agree on the sign, and span 0.86 eV, or 13% of r²SCAN+rVV10's value. RPBE, without dispersion, has the same sign as r²SCAN+rVV10."}, {"quantity": "energy for the atom to leave as its plain halide", "definition": "[the starting surface] → [the surface without its Mg atom and 2 F] + MgF₂", "eV": {"r²SCAN+rVV10": 6.21, "HSE06-D3(BJ)": 5.95, "rev-vdW-DF2": 5.42, "RPBE": 4.37, "ωB97M-V": 5.95}, "agreement": "The 4 methods with dispersion agree on the sign, and span 0.79 eV, or 13% of r²SCAN+rVV10's value. RPBE, without dispersion, has the same sign as r²SCAN+rVV10."}, {"quantity": "energy of the whole removal from this site", "definition": "[the starting surface] + DME → [the surface without its Mg atom and 2 F] + MgF₂(DME)", "eV": {"r²SCAN+rVV10": 4.39, "HSE06-D3(BJ)": 4.26, "rev-vdW-DF2": 3.83, "RPBE": 3.18, "ωB97M-V": 4.2}, "agreement": "The 4 methods with dispersion agree on the sign, and span 0.56 eV, or 13% of r²SCAN+rVV10's value. RPBE, without dispersion, has the same sign as r²SCAN+rVV10."}, {"quantity": "energy of the vacancy's healing", "definition": "[the surface without its Mg atom and 2 F] → [the surface without its Mg atom and 2 F, with its other metal atoms free to change sites]", "eV": {"HSE06-D3(BJ)": -0.99, "rev-vdW-DF2": -1.0, "RPBE": -0.99, "ωB97M-V": -1.03}}, {"quantity": "energy of the whole removal from the bulk crystal", "definition": "[one Mg atom's share of the bulk crystal] + DME → MgF₂(DME)", "eV": {"r²SCAN+rVV10": 2.55, "HSE06-D3(BJ)": 2.55, "rev-vdW-DF2": 2.23, "RPBE": 1.85, "ωB97M-V": 2.42}, "agreement": "The 4 methods with dispersion agree on the sign, and span 0.32 eV, or 13% of r²SCAN+rVV10's value. RPBE, without dispersion, has the same sign as r²SCAN+rVV10."}], "notes": ["The energies of leaving and removal are to the vacancy at the atom's own site. Adding the energy of healing gives them once its neighbours have moved."], "states": {"about": "All of these are r²SCAN+rVV10's, unless a key names another method. An atom's number is its place in the cell, and a bonded neighbour is any atom within about 1.3 times the sum of the covalent radii. A slab's gap and edges are those of the whole thin slab at its k-points, surface states and underside included, so they aren't the material's own. Where a molecule has no bound empty level, its LUMO is a state of its box. The dipole is the whole cell's, and is positive where its positive end is on top. Numbers differ from state to state. Positions are those of the reacting atom, its ligands and their bonded neighbours, or of the atoms around a vacancy, with the vacuum along +z.", "each": [{"state": "the starting surface", "formula": "Mg₄₈F₉₆", "bonded_neighbours_Å": {"Mg47": "F111 1.91, F96 1.96, F128 1.96, F121 1.96, F118 1.96"}, "bonds_that_tie_it_to_the_surface_Å": {"Mg47": [1.91, 1.96, 1.96, 1.96, 1.96]}, "bader_charges_e": {"Mg47": 1.8}, "gap_eV": {"r²SCAN+rVV10": 6.8, "HSE06-D3(BJ)": 8.13}, "band_edges_from_the_vacuum_eV": {"r²SCAN+rVV10": {"highest_filled": -9.19, "lowest_empty": -2.39}, "HSE06-D3(BJ)": {"highest_filled": -10.33, "lowest_empty": -2.2}}, "dipole_e_Å": 0.01, "positions_Å": "Mg47 3.25 3.04 13.72; F96 2.03 4.55 13.90; F111 3.25 3.04 11.81; F118 4.48 1.52 13.90; F121 4.49 4.55 13.90; F128 2.03 1.52 13.91"}, {"state": "the surface with 1 DME on its Mg atom", "formula": "Mg₄₈C₄H₁₀O₂F₉₆", "other_starts_relaxed_by_dft_lie_higher_by_eV": [0.07], "bonded_neighbours_Å": {"Mg47": "F96 1.98, F121 1.99, F111 1.99, F118 1.99, F128 2.00, O145 2.11"}, "bonds_that_tie_it_to_the_surface_Å": {"Mg47": [1.98, 1.99, 1.99, 1.99, 2.0]}, "ligands'_bonds_to_metal_atoms_Å": ["DME: O145–Mg47 2.11, O149–Mg48 2.11"], "rise_from_its_starting_place_Å": 0.14, "bader_charges_e": {"Mg47": 1.79, "O145": -1.17, "O149": -1.17, "sum over the ligands": 0.03}, "gap_eV": {"r²SCAN+rVV10": 5.56, "HSE06-D3(BJ)": 6.61}, "band_edges_from_the_vacuum_eV": {"r²SCAN+rVV10": {"highest_filled": -6.89, "lowest_empty": -1.32}, "HSE06-D3(BJ)": {"highest_filled": -7.74, "lowest_empty": -1.13}}, "dipole_e_Å": 0.95, "positions_Å": "Mg47 3.26 3.02 13.86; Mg48 3.25 6.09 13.86; F96 2.01 4.54 13.84; F111 3.26 3.02 11.87; F118 4.51 1.46 13.79; F121 4.51 4.57 13.84; F128 2.01 1.46 13.83; O145 3.30 2.88 15.96; C146 4.19 2.05 16.73; C147 2.79 3.95 16.77; C148 3.73 5.16 16.77; O149 3.21 6.23 15.96; C150 2.32 7.05 16.73; H151 3.63 1.61 17.56; H152 4.60 1.28 16.09; H153 5.03 2.64 17.11; H154 2.63 3.56 17.78; H155 1.81 4.22 16.35; H156 4.70 4.89 16.35; H157 3.89 5.55 17.78; H158 1.48 6.47 17.11; H159 1.91 7.82 16.09; H160 2.88 7.50 17.56"}, {"state": "DME", "formula": "C₄H₁₀O₂", "bader_charges_e": {"O5": -1.12}}, {"state": "the surface without its Mg atom and 2 F", "formula": "Mg₄₇F₉₄", "other_starts_relaxed_by_dft_lie_higher_by_eV": [0.09, 0.3], "bonded_neighbours_Å": {"F109": "Mg31 1.88, Mg29 1.89", "F94": "Mg47 1.87, Mg22 1.88", "F116": "Mg46 1.85, Mg34 1.88", "F125": "Mg20 1.86, Mg46 1.88", "Mg47": "F94 1.87, F131 1.89, F112 1.94, F97 2.03, F121 2.07", "Mg36": "F130 1.87, F131 1.88, F117 1.92, F119 2.04, F118 2.06", "Mg22": "F94 1.88, F127 1.89, F96 1.94, F126 1.98, F95 2.09", "Mg20": "F125 1.86, F133 1.90, F124 1.94, F126 1.99, F93 2.02"}, "gap_eV": {"r²SCAN+rVV10": 6.23, "HSE06-D3(BJ)": 7.53}, "dipole_e_Å": 0.28, "positions_Å": "Mg20 -0.02 1.34 13.72; Mg22 0.05 4.73 13.71; Mg36 6.48 4.38 13.76; Mg47 3.29 5.99 13.79; F94 1.91 4.73 13.98; F109 3.29 3.06 11.81; F116 4.62 1.34 13.96; F125 1.82 1.34 13.99"}, {"state": "MgF₂(DME)", "formula": "MgC₄H₁₀O₂F₂", "other_starts_relaxed_by_dft_lie_higher_by_eV": [0.07], "bonded_neighbours_Å": {"Mg1": "F2 1.78, F3 1.79, O4 2.08, O8 2.13"}, "bader_charges_e": {"Mg1": 1.77, "F2": -0.9, "F3": -0.9, "O4": -1.18, "O8": -1.16}, "homo_lumo_gap_eV": {"r²SCAN+rVV10": 6.66, "HSE06-D3(BJ)": 7.44}, "positions_Å": "Mg1 8.66 7.91 9.81; F2 8.71 6.31 10.58; F3 7.99 9.56 10.03; O4 10.64 8.03 9.18; C5 11.61 7.14 9.74; C6 10.76 8.19 7.77; C7 9.50 8.86 7.30; O8 8.41 8.02 7.69; C9 7.15 8.57 7.30; H10 11.38 7.04 10.80; H11 11.52 6.15 9.28; H12 12.61 7.54 9.59; H13 10.86 7.20 7.31; H14 11.64 8.79 7.53; H15 9.38 9.85 7.76; H16 9.51 8.97 6.21; H17 6.98 9.52 7.81; H18 6.39 7.85 7.61; H19 7.12 8.68 6.21"}, {"state": "MgF₂", "formula": "MgF₂", "bonded_neighbours_Å": {"Mg1": "F3 1.74, F2 1.74"}, "bader_charges_e": {"Mg1": 1.78, "F3": -0.89}}, {"state": "the surface without its Mg atom and 2 F, with its other metal atoms free to change sites", "formula": "Mg₄₇F₉₄", "bonded_neighbours_Å": {"Mg22": "F95 1.91, F110 1.92, F120 1.97, F117 1.98, F127 1.99", "F110": "Mg22 1.92, Mg29 1.98, Mg31 1.99", "F117": "Mg46 1.95, Mg22 1.98, Mg34 2.05", "F95": "Mg22 1.91, Mg47 1.91", "F127": "Mg46 1.99, Mg22 1.99, Mg20 2.01", "F120": "Mg22 1.97, Mg47 1.97, Mg36 1.98", "Mg20": "F94 1.87, F133 1.90, F126 1.96, F93 2.01, F127 2.01", "Mg24": "F97 1.87, F128 1.90, F100 1.96, F99 2.01, F98 2.01"}, "gap_eV": {"r²SCAN+rVV10": 6.66, "HSE06-D3(BJ)": 7.96}, "dipole_e_Å": 0.46}]}, "run_times": ["r²SCAN+rVV10 relaxation in our DFT code, with the learned potential PET-MAD choosing the steps, 7 runs (141 to 160 atoms): 34 to 61 s each on 16 vCPUs (AMD EPYC).", "r²SCAN+rVV10 single point in our DFT code, with a search for lower electronic states, 7 runs (141 to 160 atoms): 56 to 86 s each on 16 vCPUs (AMD EPYC).", "search for low forms with the learned potential PET-MAD and D3(BJ), 5 runs (141 to 160 atoms): 2,007 to 3,923 s each on 16 vCPUs (AMD EPYC, Intel Xeon).", "search for low forms with the learned potential PET-MAD and D3(BJ) (144 atoms): 3,133 s on 32 vCPUs (AMD EPYC).", "rev-vdW-DF2 single point in our DFT code, with a search for lower electronic states, 4 runs (141 to 160 atoms): 37 to 59 s each on 16 vCPUs (AMD EPYC).", "RPBE single point in our DFT code, with a search for lower electronic states, 4 runs (141 to 160 atoms): 31 to 40 s each on 16 vCPUs (AMD EPYC).", "HSE06-D3(BJ) single point in our DFT code, with a search for lower electronic states (144 atoms): 17 s on one H100.", "ωB97M-V single point in our DFT code, with a search for lower electronic states, 4 runs (141 to 160 atoms): 32 to 37 s each on one H200.", "HSE06-D3(BJ) single point in our DFT code, with a search for lower electronic states, 3 runs (141 to 160 atoms): 14 to 19 s each on one H200.", "search for a molecule's low forms with the learned potential OrbMol-v2, 3 runs (3 to 19 atoms): 19 to 68 s each on 8 vCPUs (AMD EPYC, Intel Xeon).", "r²SCAN+rVV10 relaxation of a molecule in our DFT code, with the learned potential OrbMol-v2 choosing the steps, 4 runs (3 to 19 atoms): 17 to 26 s each on 16 vCPUs (AMD EPYC).", "r²SCAN+rVV10 single point of a molecule in our DFT code, with a search for lower electronic states, 4 runs (3 to 19 atoms): 31 to 57 s each on 8 vCPUs (AMD EPYC).", "rev-vdW-DF2 single point of a molecule in our DFT code, with a search for lower electronic states, 3 runs (3 to 19 atoms): 17 to 33 s each on 8 vCPUs (AMD EPYC).", "RPBE single point of a molecule in our DFT code, with a search for lower electronic states, 3 runs (3 to 19 atoms): 12 to 23 s each on 8 vCPUs (AMD EPYC).", "HSE06-D3(BJ) single point of a molecule in our DFT code, with a search for lower electronic states, 2 runs (16 to 19 atoms): 13 s each on one H200.", "ωB97M-V single point of a molecule in our DFT code, with a search for lower electronic states, 2 runs (16 to 19 atoms): 20 to 22 s each on one H200.", "HSE06-D3(BJ) single point of a molecule in our DFT code, with a search for lower electronic states (3 atoms): 21 s on 8 vCPUs (AMD EPYC).", "ωB97M-V single point of a molecule in our DFT code, with a search for lower electronic states (3 atoms): 62 s on 8 vCPUs (AMD EPYC).", "r²SCAN+rVV10 single point of the bulk crystal in our DFT code, with a search for lower electronic states (6 atoms): 4 s on 16 vCPUs (AMD EPYC).", "rev-vdW-DF2 single point of the bulk crystal in our DFT code, with a search for lower electronic states (6 atoms): 4 s on 16 vCPUs (AMD EPYC).", "RPBE single point of the bulk crystal in our DFT code, with a search for lower electronic states (6 atoms): 3 s on 16 vCPUs (AMD EPYC).", "HSE06-D3(BJ) single point of the bulk crystal in our DFT code, with a search for lower electronic states (6 atoms): 53 s on 16 vCPUs (AMD EPYC).", "ωB97M-V single point of the bulk crystal in our DFT code, with a search for lower electronic states (6 atoms): 18 s on one H200."]}